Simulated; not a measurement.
{"formula": "Ca3MgP", "space_group": "P2_1/m", "property": "electric field gradients and quadrupole couplings", "method": {"name": "r²SCAN+rVV10", "program": "dft", "known_error": "In our tests on 74 crystals, none a known magnet or with a U, 83 quadrupole couplings lay typically 10% from the measured ones, but small ones can be far off, and in four salts with nearly degenerate d orbitals Fe's Mössbauer splittings were mostly 1.6 to 3 times too large."}, "notes": ["The gradients are for atoms at rest. Vzz is the tensor's principal value of largest size. A coupling is the size of eQVzz/h, for the isotope's tabulated quadrupole moment Q (Stone, IAEA, INDC(NDS)-0833, 2021). A site's number counts its element's sites in the structure's order.", "The gradients are those of the magnetic state, whose order, uneven filling of the orbitals or slight distortion can give a site a gradient or an asymmetry that the structure's symmetry forbids. Where it makes a site's atoms differ, the largest is given. An NQR line leaves out the hyperfine field of that order, which would split it."], "caution": "Some of these results are doubtful; see the notes after them.", "values": {"sites": {"Ca1": {"Vzz_1e21_V_per_m2": 0.49, "asymmetry": 0.88, "isotope": "43Ca", "quadrupole_coupling_size_MHz": 0.487, "highest_NQR_line_MHz": 0.096}, "Ca2": {"Vzz_1e21_V_per_m2": null}, "Ca3": {"Vzz_1e21_V_per_m2": -1.68, "asymmetry": 0.7, "isotope": "43Ca", "quadrupole_coupling_size_MHz": 1.65, "highest_NQR_line_MHz": 0.336}, "Mg": {"Vzz_1e21_V_per_m2": 0.7, "asymmetry": 0.62, "Vzz_axis": "along b", "isotope": "25Mg", "quadrupole_coupling_size_MHz": 3.36, "highest_NQR_line_MHz": 0.947}, "P": {"Vzz_1e21_V_per_m2": 0.34, "asymmetry": 0.16}}}, "structure": {"cell": {"a": 7.395, "b": 4.315, "c": 9.584, "beta": 99.95}, "sites": [["Ca", "2e", 0.0334, 0.25, 0.1552], ["Ca", "2e", 0.5393, 0.25, 0.156], ["Ca", "2e", 0.6646, 0.25, 0.6067], ["Mg", "2e", 0.1405, 0.25, 0.586], ["P", "2e", 0.7307, 0.25, 0.914]], "relaxed_in": "r²SCAN+rVV10", "starting_structure": "a calculated one from the Alexandria database"}, "ground_state": {"method": "r²SCAN+rVV10", "program": "dft", "energy_above_hull_meV_per_atom": 57, "magnetic_order": "ferromagnetic", "kind_of_order_is_decided_in_this_method": false}, "notes_on_the_results": {"notes": ["In 10²¹ V/m², Vzz comes out as −0.26 (asymmetry 0.77) at Ca2. That isn't given as a value, since it changes much with the k-points.", "At Mg, a coarser mesh of k-points changes the gradient by 13%.", "At Ca1, Ca3 and P, a coarser mesh of k-points may change the gradient by up to a quarter, or by 0.04 × 10²¹ V/m² where it is small.", "Where the asymmetry is near 1, Vzz's sign and axis say little.", "The remaining notes are on the crystal's structure and ground state.", "The magnetic order is undecided, since the lowest states are too close to rank with confidence. DFT often gives a metal weak moments that the real one lacks, so this one's may not be real."]}, "run_times": {"this_property": ["r²SCAN+rVV10 single point with electric field gradients, 2 runs (10 atoms, spin-polarised): 2.8 min (648 k-points) and 7.5 min (1,386 k-points) on 16 vCPUs (AMD EPYC)."]}}